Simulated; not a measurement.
{"formula": "Ba4Zr3S10", "space_group": "I4/mmm", "property": "refractive index and optical absorption", "method": {"name": "r²SCAN+rVV10 by independent particles, moved to HSE06's gap, without excitons, local fields, phonons or spin–orbit coupling", "program": "dft", "known_error": "In our tests on 54 crystals with direct gaps over 1.2 eV, it missed the refractive index measured below the gap by 3% on average, while Abbe numbers were about a quarter too high, and absorption near the edge was often only half the measured."}, "notes": ["The onsets share the error of HSE06's gap. In our tests on 150 semiconductors to which it gave 1 to 4 eV, HSE06 missed the measured gap by 0.3 eV on average, and was up to about 1 eV too narrow in ionic ones."], "caution": "Some of these results are doubtful; see the notes after them.", "structure": {"cell": {"a": 5.001, "c": 35.607}, "sites": [["Ba", "4e", 0, 0, 0.3001], ["Ba", "4e", 0, 0, 0.4322], ["Zr", "2a", 0, 0, 0], ["Zr", "4e", 0, 0, 0.143], ["S", "4c", 0, 0.5, 0], ["S", "4e", 0, 0, 0.0705], ["S", "4e", 0, 0, 0.2132], ["S", "8g", 0, 0.5, 0.1392]], "relaxed_in": "r²SCAN+rVV10", "starting_structure": "a calculated one from the Materials Project"}, "values": {"refractive_index_at_long_wavelengths": 2.68, "electronic_permittivity": 7.21, "refractive_index_at_589_nm": 3.19, "refractive_index_at_589_nm_by_polarisation": {"across c": 3.17, "along c": 3.23}, "birefringence_at_long_wavelengths": 0.009, "birefringence_at_589_nm": 0.062, "abbe_number": null, "onset_of_direct_absorption_at_1_per_μm_eV": 1.95, "onset_above_band_gap_eV": 0.76, "onset_of_direct_absorption_at_10_per_μm_eV": 2.4, "direct_absorption_at_589_nm_per_μm": 2.8, "efficiency_of_an_ideal_solar_cell_0.5_μm_thick_by_direct_absorption_percent": 16.9}, "ground_state": {"method": "r²SCAN+rVV10", "program": "dft", "energy_above_hull_meV_per_atom": 13, "magnetic_order": "none"}, "notes_on_the_results": {"notes": ["Every transition is moved up by 0.47 eV, which makes the least direct gap 1.56 eV, as in HSE06. The band gap in HSE06 is 1.19 eV, and without phonons nothing is absorbed between the two.", "The transition across r²SCAN+rVV10's least direct gap, at Γ, is weak: its Kane energy 2|p|²/m is 0.26 eV, as a mean over polarisations (0.39 across c and 0.00 along c). Several states lie at each end, and the Kane energy is summed over those at one end. The first transition at that point whose mean Kane energy is 1 eV or more lies 0.42 eV higher.", "Direct absorption that is under 1 per μm, but can still matter in a thick piece, begins at the least direct gap of 1.56 eV.", "Some polarisation reaches 1 per μm at 1.61 eV, and at 2.13 eV all of them do, a spread of 0.52 eV. By axis, it is first reached at 1.61 eV across c and 2.13 eV along c.", "Up to 9 eV, the mean ε₂, smoothed, has peaks of 9.1 at 3.9 eV and 7.2 at 6.5 eV.", "Light of 589 nm lies above the direct gap, so the index there is the real part of a complex one, which we haven't tested and which can change fast with the wavelength. The mean index rises by 0.2754 from 656 to 486 nm, for an Abbe number of 8.0, which doesn't count, since the crystal absorbs at or near those wavelengths.", "Sunlight (AM1.5G) offers 40.6 mA/cm² above the band gap of 1.19 eV, of which a film 500 nm thick on a mirror, with no reflection at its front, absorbs 20.9. With only the radiative loss of a perfect absorber with that gap, a film's efficiency would be 16.9%. That counts only direct absorption. With so indirect a gap a real film also absorbs with a phonon's help, as silicon does, and could be far more efficient.", "The remaining notes are on the crystal's structure and ground state.", "At its size, the gap in r²SCAN+rVV10 is typically 20 to 40% too narrow, by our tests, and can be under half the real one."]}, "run_times": {"this_property": ["HSE06 single point with band energies, 2 runs (17 atoms, 49 k-points, bands at 1 k-point): 97 s to 2.0 min each on 16 vCPUs (AMD EPYC).", "r²SCAN+rVV10 single point with independent-particle optics, 2 runs (17 atoms, 81 k-points): 44 s (1 k-point for the optics, 61 empty bands) and 8.5 min (116 empty bands) on 4 vCPUs (AMD EPYC).", "Together these used 94 vCPU-minutes."]}}